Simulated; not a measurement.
{"subject": "Segregation of Zr in place of Cu to the (101)[010] symmetric tilt boundary of CuAl2 (θ phase)", "series": ["Guests in place of Cu at the (101)[010] symmetric tilt boundary of CuAl2 (θ phase), in which the guest changes", "Zr in place of Cu at the grain boundaries of CuAl2 (θ phase), in which the boundary changes"], "method": "Plane-wave PAW r²SCAN, at a cutoff of 450 eV, with no spin–orbit coupling, zero-point energy or entropy. The periodic cell has 168 sites and one guest for every 0.92 nm² of the boundary, 9.8 Å from its images. Its size is fixed, and its second boundary, whose atoms are held, is 13.3 Å away. The learned potential PET-MAD proposed forms at the boundary from 24 starts. r²SCAN relaxed 4 of those forms, mostly the likeliest to be lowest. The perfect crystal, in a cell of 96 sites, was searched likewise. Throughout, the perfect crystal included, the guest replaces one Cu atom. It may prefer another sort of site, which isn't compared here. A guest beside a vacancy wasn't tried, and a large one may lie lower there. Relaxations ran to 0.015 eV/Å, looser than the program's default, on 4 k-points with a Gaussian smearing of 0.25 eV. Each energy is a single point on 23 k-points, at a smearing of 0.15 eV, with a search for lower electronic states, extrapolated to no smearing. In those the program solves a few k-points and interpolates to the rest, which isn't its default, and the search's trials take a coarser mesh. The other cells' meshes are about as dense. The other methods are such single points on r²SCAN's lowest structures, scaled to their own volume of CuAl2: PBEsol (360 eV, lengths × 1.0011) and RPBE (360 eV, lengths × 1.0199). Neighbours are an element's atoms up to 1.25 times as far as its nearest. A Bader charge is left out where the program warned that the basins are ill-defined. A segregation energy is a form's energy less that of the guest's lowest form in the perfect crystal, so a negative one means that the boundary binds it. Whether the guest would dissolve or precipitate isn't tested.", "known_errors": "In our tests on 6 cases in conducting compounds, twice the area moved the lowest segregation energy by 0.03 eV on average (3% of the mean size, and at most 0.05 eV), and the change in the work of separation by 0.02 eV on average (2% of the mean size, and at most 0.03 eV). Harder searches on other potentials found a form over 0.05 eV lower, in the bulk or at the boundary, in 1 of 20 random cases, and on the faces in 1 of 20. The wider cells were of NiAl, RuAl and TiN, the searches were in those, ZrN and TaN, and neither had a silicide or an antisite.", "lab_check": "Too few measurements could be compared to pass or fail our segregation energies in conducting compounds. Against the only one, a loosely measured free energy in NiAl, r²SCAN bound the guest too strongly, by 438% of the measured size.", "clean_boundary": {"method": "r²SCAN", "crystal": "θ phase", "disorientation_deg": 77.37, "energy_J_m2": 0.232, "excess_volume_A": 0.16, "work_of_separation_J_m2": 2.21, "roomiest_hole_radius_A": 1.97, "roomiest_hole_radius_in_the_bulk_A": 1.85, "repeat_in_coincidence_cells": 1, "found_by": "A search of 2,770 trials on interatomic potentials, ranked by the learned PET-MAD, varied the grains' slide, the boundary's number of atoms and its repeat, at the crystal's composition. r²SCAN relaxed the lowest candidates, and this is the lowest of those that ended soundly, or the simplest that ties with it. Another form lies within 3% of its energy."}, "doubts": ["Some of these results are doubtful; see the notes after them."], "in_the_perfect_crystal": [{"form": "in place of Cu", "r²SCAN": {"site_without_the_guest": {"neighbours": "2 Cu at a mean 2.40 Å and 8 Al at a mean 2.56 Å", "Voronoi_volume_A3": 12.1}, "guest_off_that_site_A": 0.78, "guest_to_neighbours_A": {"Cu": [2.58, 2.58], "Al": [2.65, 2.65, 2.7, 2.7, 2.88, 2.88, 3.09, 3.09]}, "guest_Voronoi_volume_A3": 16.1, "largest_move_of_the_host_A": 0.73}}], "at_the_boundary": [{"form": "in place of Cu, 1.2 Å from the plane", "such_places_per_nm2": 8.67, "note": "The guest has parted from the site that it emptied or the atom that it pushed out, so this is two defects.", "r²SCAN": {"site_without_the_guest": {"neighbours": "8 Al at a mean 2.57 Å and 2 Cu at a mean 2.45 Å", "Voronoi_volume_A3": 12.4}, "guest_off_that_site_A": 3.42, "guest_to_neighbours_A": {"Al": [2.68, 2.8, 2.85, 2.87, 2.89, 3.01, 3.03, 3.06, 3.16], "Cu": [2.99, 3.05, 3.08, 3.08, 3.24, 3.41]}, "guest_Voronoi_volume_A3": 17.7, "largest_move_of_the_host_A": 1.84, "segregation_energy_eV": -1.36}}, {"form": "in place of Cu, 1.4 Å from the plane", "such_places_per_nm2": 8.67, "r²SCAN": {"site_without_the_guest": {"neighbours": "8 Al at a mean 2.57 Å and 2 Cu at a mean 2.45 Å", "Voronoi_volume_A3": 12.4}, "guest_off_that_site_A": 1.0, "guest_to_neighbours_A": {"Cu": [2.69, 2.79, 3.1], "Al": [2.73, 2.76, 2.77, 2.82, 2.83, 3.16, 3.19, 3.28, 3.29]}, "guest_Voronoi_volume_A3": 17.7, "largest_move_of_the_host_A": 1.02, "segregation_energy_eV": -1.22}}, {"form": "in place of Cu, 0.2 Å from the plane", "such_places_per_nm2": 4.34, "r²SCAN": {"site_without_the_guest": {"neighbours": "8 Al at a mean 2.57 Å and 2 Cu at a mean 2.49 Å", "Voronoi_volume_A3": 12.6}, "guest_off_that_site_A": 1.1, "guest_to_neighbours_A": {"Al": [2.76, 2.77, 2.85, 2.85, 2.87, 3.03, 3.05, 3.1, 3.26, 3.29], "Cu": [2.98, 3.14, 3.19, 3.42, 3.66]}, "guest_Voronoi_volume_A3": 18.6, "largest_move_of_the_host_A": 1.59, "segregation_energy_eV": -1.16}}], "lowest_form": {"segregation_energy_eV": {"r²SCAN": -1.22, "PBEsol": -0.99, "RPBE": -0.96}, "agreement": "The methods agree on the sign. In r²SCAN, PBEsol and RPBE the boundary binds the guest. They span 0.26 eV, or 21% of the largest."}, "cohesion": {"method": "The cell is parted at the weakest cut that was found for the clean boundary (others may be as weak) by 13 Å of vacuum, with a dipole correction, and relaxed. The change in the work of separation is the guest's energy on the faces less that in its lowest form at the boundary (Rice and Wang's measure), so a positive one strengthens it and a negative one embrittles it. This is ideal brittle parting, with no plasticity, and it matters only as far as the guest gathers there. r²SCAN relaxed 3 of the potential's forms on the faces.", "lab_check": "Too few measurements could be compared to pass or fail our changes to cohesion in conducting compounds. r²SCAN had the right sign for 0 of 2 guests that mechanical tests find to strengthen NiAl's boundaries, or for 2 of 2 with the guest left where the cut finds it. No other compound was checked.", "with_the_guest_in_its_lowest_form_on_or_just_under_either_face": {"form": "in place of Cu, 0.3 Å beyond the outermost plane of a face that ends in Al and Cu", "r²SCAN": {"site_without_the_guest": {"neighbours": "6 Al at a mean 2.52 Å and 1 Cu at a mean 2.48 Å"}, "guest_off_that_site_A": 0.93, "guest_to_neighbours_A": {"Al": [2.75, 2.79, 2.84, 2.93, 2.95, 3.11, 3.19], "Cu": [2.8]}, "largest_move_of_the_host_A": 1.36, "change_in_work_function_eV": -0.34, "segregation_energy_eV": -1.72}, "change_in_work_of_separation_eV_per_guest": {"r²SCAN": -0.5, "PBEsol": -0.49, "RPBE": -0.28}, "at_this_coverage": {"r²SCAN": {"J_m2": -0.09, "percent_of_the_clean_work": -3.9}}, "agreement": "The methods agree on the sign. In r²SCAN, PBEsol and RPBE it lowers the work of separation of the boundary. They span 0.22 eV, or 44% of the largest."}, "with_the_guest_left_where_that_cut_finds_it": "the same form"}, "structure": {"about": "The lowest form at the boundary, relaxed in r²SCAN, in Å, from the guest outwards. The boundary is normal to z.", "cell": [[9.002, -3.842, 0.0], [6.001, 7.685, 0.0], [0.0, 0.0, 26.559]], "atoms": "Zr 0.00 0.00 0.00; Cu -0.98 1.91 1.62; Al 1.32 0.28 -2.37; Al -0.14 -2.75 -0.20; Al 1.44 0.25 2.36; Cu -0.68 -1.32 -2.37; Al -2.40 -0.27 1.45; Al 0.18 2.60 -1.10; Cu 1.96 -2.01 1.33; Al -2.70 -1.36 -0.90; Al -2.58 1.86 -0.26; Al 2.90 1.51 -0.22; Al -1.64 0.99 -2.68; Al 3.00 -1.32 -0.97; Cu -0.90 0.19 3.34; Al 1.19 2.96 1.41; Al -0.11 -2.20 2.84; Al 1.31 -2.85 -2.80; Cu 2.28 2.61 -2.51; Cu 2.27 -3.68 -0.53; Al 4.15 -0.73 1.44; Al -2.08 -3.68 1.55; Al -1.74 -3.69 -2.21; Al -0.02 2.57 3.87; Cu 2.26 4.07 -0.53; Al -2.99 1.76 3.14; Al 0.18 2.52 -4.01; Al 0.17 -0.47 -4.73; Cu -4.03 -2.11 1.44; Al -2.02 4.10 1.58; Al -1.77 4.03 -2.13; Al 3.29 1.91 3.18; Al -2.76 -1.29 -3.94; Al 1.18 -4.65 1.41; Al -2.99 -1.34 3.80; Cu 2.27 1.08 -4.41; Al 3.04 -1.34 3.85; Al -4.68 0.13 -2.05; Cu -3.80 2.51 -2.37; Al 1.10 0.20 5.02; Cu 5.15 0.22 -0.53; Al 4.25 1.05 -2.78; Cu -0.74 -2.78 -4.32; Al 3.19 -1.31 -3.98; Al -5.10 0.19 1.54; Cu 2.07 -3.58 3.37; Cu -0.91 -1.32 5.22; Cu 5.02 1.76 1.38; Cu 2.05 4.08 3.41; Cu -3.75 1.04 -4.26; Al -1.85 1.02 5.63; Al -4.71 -2.78 -2.79; Cu 5.12 0.25 3.44; Al -1.76 1.04 -5.83; Cu 2.09 2.56 5.31; Al 1.11 -2.80 5.59; Al -5.94 -2.28 -0.18; Al 0.02 -5.13 3.79; Al -2.83 3.37 -4.63; Al -1.88 -3.64 4.94; Al 0.19 -5.17 -4.00; Cu -0.78 4.87 -4.32; Cu 2.23 -0.48 -6.21; Al 1.29 -2.83 -5.85; Al 3.18 3.42 -4.72; Al 6.13 2.43 -1.03; Al -1.89 4.08 4.98; Al -4.87 0.17 4.93; Al 1.25 1.88 -6.56; Al -1.76 -1.96 -6.51; Cu -3.91 2.54 5.30; Al -5.99 -2.16 3.07; Cu -0.80 3.37 -6.19; Al 4.16 1.05 5.67; Cu -3.79 -0.46 -6.15; Al 0.05 2.53 6.82; Cu -6.76 -1.34 -2.42; Al 4.29 1.03 -5.86; Al -5.81 -0.47 -4.61; Al 0.05 -0.48 7.49; Al -2.94 -1.31 6.80; Cu 2.10 1.03 7.16; Cu -0.77 -4.30 -6.18; Al 3.04 -1.33 6.82; Cu -0.90 -2.80 7.13; Al 0.16 -0.47 -7.71; Al -4.88 -2.79 5.64; Al 4.26 -1.97 -6.50; Al -4.76 -2.79 -5.85; Cu -3.90 1.03 7.15; Cu -0.82 1.88 -8.07; Al 0.07 -5.14 6.82; Cu 2.20 -1.97 -8.08; Cu -0.90 4.88 7.16; Al -2.94 3.38 7.51; Al 3.06 3.39 7.50; Cu -6.91 -1.28 5.28; Al -2.86 0.38 -8.36; Al -2.85 3.39 -7.70; Al -1.84 1.03 8.67; Al 3.15 0.38 -8.39; Al 3.16 3.40 -7.71; Al 0.15 -3.46 -8.38; Cu -3.82 -1.95 -8.06; Al 1.15 -2.80 8.66; Cu 2.11 -0.47 9.01; Al 0.14 4.22 -8.37; Al -5.93 -0.46 7.48; Al 1.16 1.88 9.35; Cu -0.88 3.37 9.02; Al 4.16 1.04 8.68; Al -5.85 -0.46 -7.70; Al -1.84 -1.96 9.33; Cu 5.19 1.89 -8.07; Al 1.27 1.88 -9.52; Cu -3.89 -0.46 9.01; Al -1.73 -1.96 -9.51; Al 7.25 1.87 -6.53; Cu -0.88 0.35 -9.91; Cu -0.88 -4.30 9.01; Al -4.85 -2.80 8.67; Al 4.16 -1.96 9.35; Al 1.22 -1.10 -10.30; Al 0.08 -0.47 10.53; Al 4.28 -1.97 -9.52; Cu 2.13 -3.50 -9.91; Al -1.78 2.74 -10.30; Cu 2.13 4.19 -9.91; Cu -0.87 1.87 10.89; Cu 5.13 0.35 -9.91; Cu 2.13 -1.97 10.89; Al -4.78 -1.10 -10.30; Al -2.91 3.37 10.53; Al 4.22 2.74 -10.30; Al 3.09 3.37 10.53; Al -2.90 0.37 11.21; Al 3.11 0.37 11.20; Cu -3.87 -1.96 10.89; Al 0.10 -3.47 11.20; Al 7.17 1.88 9.35; Al 0.16 1.26 -11.87; Cu -0.80 -1.20 -11.87; Al 0.11 4.21 11.21; Al -5.91 -0.47 10.53; Al 7.28 1.88 -9.51; Cu 5.14 1.88 10.89; Al -2.76 0.39 -11.87; Al 3.24 0.39 -11.87; Cu 2.20 2.65 -11.87; Al 0.24 -3.45 -11.87; Al -2.84 -2.58 -11.87; Al 1.24 1.88 12.33; Al 3.16 -2.58 -11.87; Al 0.24 4.23 -11.87; Al -1.76 -1.96 12.33; Cu -3.80 2.65 -11.87; Cu -0.88 0.35 12.74; Al 4.24 -1.96 12.33; Al 1.22 -1.10 13.12; Cu 2.13 -3.50 12.74; Al 6.17 1.26 -11.87; Al -1.78 2.74 13.12; Cu 2.13 4.19 12.74; Cu -6.80 -1.20 -11.87; Cu 5.13 0.35 12.74; Al -4.78 -1.10 13.12; Al 4.22 2.74 13.12; Al 7.25 1.88 12.33"}, "notes_on_the_results": {"doubts": ["A form at the boundary that relaxed about 0.2 eV lower isn't counted, since in it the guest and another defect lie apart.", "A form that counts at the boundary moves three or more of the host's atoms by over 0.6 Å in this narrow cell, so its energy may depend on the coverage. "]}, "run_times": ["relaxations with the learned potential PET-MAD, which propose the guest's sites, 3 runs (96 to 168 atoms): 159 to 217 s each on 16 vCPUs (AMD EPYC, Intel Xeon).", "r²SCAN relaxation, 23 runs (96 to 168 atoms): 84 to 1,529 s each on 8 vCPUs (AMD EPYC, Intel Xeon, Intel Xeon 6975P-C).", "r²SCAN single point, with a search for lower electronic states, in the DFT code, 2 runs (96 atoms): 300 to 375 s each on 8 vCPUs (AMD EPYC).", "PBEsol stresses of the perfect crystal, for its lattice, in the DFT code (6 atoms): 51 s on 16 vCPUs (AMD EPYC).", "PBEsol single point, with a search for lower electronic states, in the DFT code, 2 runs (96 atoms): 158 to 276 s each on 8 vCPUs (AMD EPYC, Intel Xeon).", "RPBE stresses of the perfect crystal, for its lattice, in the DFT code (6 atoms): 49 s on 16 vCPUs (AMD EPYC).", "RPBE single point, with a search for lower electronic states, in the DFT code, 2 runs (96 atoms): 129 to 138 s each on 8 vCPUs (AMD EPYC).", "r²SCAN single point, with a search for lower electronic states, in the DFT code, 2 runs (168 atoms): 26 to 41 s each on one H200.", "r²SCAN single point, with a search for lower electronic states, in the DFT code, 4 runs (168 atoms): 31 to 44 s each on one H100.", "PBEsol single point, with a search for lower electronic states, in the DFT code, 2 runs (168 atoms): 23 to 25 s each on one H100.", "PBEsol single point, with a search for lower electronic states, in the DFT code, 2 runs (168 atoms): 16 to 22 s each on one H200.", "RPBE single point, with a search for lower electronic states, in the DFT code, 2 runs (168 atoms): 21 to 28 s each on one H100.", "RPBE single point, with a search for lower electronic states, in the DFT code, 2 runs (168 atoms): 18 to 35 s each on one H200."]}